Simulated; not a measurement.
{"formula": "CuNb(PO4)2", "space_group": "P2_1/m", "property": "orbital make-up of the electronic states", "method": {"name": "r²SCAN, with Löwdin's projections of the states", "program": "our DFT code", "known_error": "In our tests on 61 crystals, our DFT code and VASP agreed within 0.05 eV on a centre and 1 point on a share nine times in ten, but another choice of orbitals often changes a share by 10 to 60% of itself, and typically moves a centre by 0.1 eV, or by 0.3 for an early metal's d and 0.7 for a metal's p."}, "notes": ["Our DFT code projects the states on free atoms' orbitals, made orthogonal by Löwdin's method, and our own script averages over energy, so counts and shares are approximate.", "A shell's centre is the mean energy of the middle 80% of its filled states, over all its element's atoms, and its marks are the means around their 10% and 90% points. Its count includes its share of the bonds, so a formally empty shell has one too.", "What a shell has below the lowest energy that is counted, as in the 2s bands of N, O and F, is left out, so its count can be short.", "Energies are from the valence-band top, and states are counted down to −12 eV. A shell may have gaps between its marks, so its centre is a mean and needn't be a level. Weight in a distant band can pull a mark far out, and the centre too.", "The shares of the highest filled and the lowest empty state are means over any states that are degenerate with them. Those within 0.3 eV can differ, since a flatter band nearby can outweigh that state.", "The rest of the states lies in shells that aren't named, such as most elements' outer s, or in no orbital, as between the atoms. Most metals' empty p shells aren't projected on, so their neighbours' counts and shares take in part of that weight.", "The remaining notes are on the crystal's structure and ground state.", "r²SCAN binds monovalent Cu in oxides too weakly against divalent Cu and the metal, by about 0.1 eV for each Cu atom in our test against measurement. So it makes Cu₂O unstable against CuO and Cu, though the real one is stable.", "r²SCAN puts Cu's and Ag's filled d levels too high, so such a compound's gap is typically 0.8 to 1.5 eV too narrow, and can close."], "values": {"filled_shells": {"Cu 3d": {"electrons_per_atom": 9.6, "centre_eV": -0.9, "lower_mark_eV": -2.5, "upper_mark_eV": -0.3}, "Nb 4d": {"electrons_per_atom": 2.6, "centre_eV": -7.15, "lower_mark_eV": -10.5, "upper_mark_eV": -2.6}, "P 3p": {"electrons_per_atom": 1.0, "centre_eV": -8.3, "lower_mark_eV": -9.6, "upper_mark_eV": -5.3}, "O 2p": {"electrons_per_atom": 4.9, "centre_eV": -6.13, "lower_mark_eV": -9.6, "upper_mark_eV": -3.9}}, "shares_within_0.3_eV_of_the_valence_band_top_percent": {"Cu 3d": 70, "O 2p": 12, "Nb 4d": 7, "P 3p": 1, "the rest": 9}, "shares_within_0.3_eV_of_the_conduction_band_bottom_percent": {"Nb 4d": 68, "O 2p": 19, "Cu 3d": 4, "P 3p": 3, "the rest": 6}, "shares_of_the_highest_filled_state_percent": {"Cu 3d": 74, "O 2p": 16, "Nb 4d": 2, "P 3p": 1, "the rest": 8}, "shares_of_the_lowest_empty_state_percent": {"Nb 4d": 72, "O 2p": 17, "P 3p": 5, "Cu 3d": 1, "the rest": 5}}, "structure": {"cell": {"a": 5.084, "b": 6.066, "c": 9.728, "beta": 91.79}, "sites": [["Cu", "2e", 0.0981, 0.25, 0.215], ["Nb", "2e", 0.4228, 0.25, 0.7249], ["P", "2e", 0.5772, 0.25, 0.4063], ["P", "2e", 0.8458, 0.25, 0.9072], ["O", "2e", 0.1212, 0.25, 0.8439], ["O", "2e", 0.2838, 0.25, 0.3878], ["O", "2e", 0.649, 0.25, 0.563], ["O", "2e", 0.8623, 0.25, 0.0594], ["O", "4f", 0.2909, 0.5432, 0.6572], ["O", "4f", 0.3223, 0.5582, 0.1593]], "relaxed_in": "r²SCAN", "starting_structure": "a calculated one from the Alexandria database"}, "ground_state": {"method": "r²SCAN", "program": "our DFT code", "energy_above_hull_meV_per_atom": 81, "magnetic_order": "none"}, "run_times": {"this_property": ["Our DFT code, r²SCAN single point with density of states (24 atoms, 90 k-points, 594-point k-mesh for the density of states): 50 s on 16 vCPUs (AMD EPYC)."]}}